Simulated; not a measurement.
{"compound": "Fe(C12H28N2)Cl2", "formula": "C12H28Cl2FeN2", "g_per_mol": 327.1, "ligands_with_charges_guessed_from_their_bond_lengths": {"C12H28N2": "CN(CCN(C)C(C)(C)C)C(C)(C)C, bound by 2 N", "Cl": "[Cl-], bound by 1 Cl"}, "crystal": "The start is a measured structure (at 173 K, Friese et al., 2006, doi:10.1021/ic061564s; COD 4350599). As it's used here, it's in C2/c and is made of molecules, with 2 C12H28Cl2FeN2 in a primitive cell.", "method": "Plane-wave PAW DFT in VASP 6.6.1, at 520 eV, without spin–orbit coupling. rev-vdW-DF2 relaxed the crystal, with its cell and in its starting symmetry unless a mode at Γ proved clearly unstable, and the free molecule. r²SCAN-D4, r²SCAN+rVV10 and, in all but the dearest crystals, PBE0-D4 are single points on those structures. The compound is taken to stay this crystal and to evaporate whole: melting, other crystal forms, the loss of a ligand and decomposition weren't calculated, so a value doesn't show that it can be sublimed. Each molecule is in a cube that keeps it over 9 Å from its images, with a dipole correction. The crystal's k-mesh is 3×2×1 for its energies, in a primitive cell of 7.1×8.2×15.7 Å. PBE0's exact exchange is cut off at 7 Å in both phases. No larger or smaller molecule was tried in the vapour. Its vibrations weren't calculated, so it has no vapour pressure, and the crystal's stability is untested.", "known_errors": ["In a check against measurements, rev-vdW-DF2 met our marks for enthalpies and temperatures, but missed our mark for changes between like compounds. They're mostly halides, carbonyls, cyclopentadienyls and β-diketonates, with no amide or alkoxide. Some vibrations, single points and gases' shapes were redone after its first scores.", "On 69 measured crystals the enthalpy's mean error was 13% in rev-vdW-DF2, 13% in r²SCAN-D4, 19% in r²SCAN+rVV10 and 11% in PBE0-D4, with biases of +8%, +3%, +17% and +3%. Part of that is the measurements', as two of one compound differ by 13% on average, in the 39 that have several. In rev-vdW-DF2 the change between 92 like pairs was off by 14 kJ/mol (81% of its mean size), with the right sign in 40 of the 53 changes of 10 kJ/mol or more.", "On 29, the kelvins at which a measured pressure is reached were off by 8%, 12%, 8% and 12%, in that order of methods, and the pressures by a mean 1.0, 1.6, 1.0 and 1.7 powers of ten. For the 16 metal-organics, hypothetical packings included, log10 of the calculated pressure over the measured one averaged +1.2, +1.9, +0.1 and +2.4, and 9 M(acac)3's entropies of sublimation were 12 to 20% too high, which r²SCAN+rVV10's high enthalpies offset.", "Hypothetical packings were off by 24% in 25 enthalpies and 15% in 6 temperatures, in rev-vdW-DF2. The worst temperature, ZrBr4's, was off by -44%.", "A second DFT program, our DFT code, repeated 44 early crystals' static energies on the same structures. It differed by a mean 1.5% in r²SCAN+rVV10, but was always lower in rev-vdW-DF2: by 4 to 7% for compounds with carbon, and by up to 18% for halides.", "In small crystals, 680 eV (six tested) or finer grids (five) moved the static energies by 0.6% at most. Another 3 Å on the least vacuum and the mesh's least repeat (eleven) moved them by up to 0.3%, or 2% in SbI3. A larger cell for the vibrations moved six crystals' entropies by up to 1.6%, and their lowest optical modes by up to 7%, but in 39 whose first cell had forces of over 0.04 eV/Å it moved the entropy by up to 6%, and in 17 of those a low mode by 10 to 58%. ", "For a random 30 early molecules of over 35 atoms, a longer search of the gas's shapes, from another seed, gained at most 0.6 kJ/mol (0.3% of the static energy). "], "spin": {"net_unpaired_electrons": "4", "about": "The lowest that was found in r²SCAN, for the molecule in its starting shape. It's held in both phases, with the crystal's molecules parallel.", "others_in_kJ_per_mol_above_it": {"2": 118, "0": 250}}, "sublimation": [{"change": "Fe(C12H28N2)Cl2, crystal → Fe(C12H28N2)Cl2, gas", "static_energy_kJ_per_mol": {"rev-vdW-DF2": 144.4, "r²SCAN-D4": 134.8, "r²SCAN+rVV10": 150.7, "PBE0-D4": 133.1, "range": "17.6 kJ/mol, 13% of their mean size"}, "enthalpy_at_298_K_kJ_per_mol_guessed_as_2RT_less": {"rev-vdW-DF2": 139.5, "r²SCAN-D4": 129.9, "r²SCAN+rVV10": 145.8, "PBE0-D4": 128.1, "range": "17.7 kJ/mol, 13% of their mean size"}}], "parts_of_the_first_static_energy_kJ_per_mol": {"parting_the_rigid_molecules_in_rev-vdW-DF2": 151.1, "their_relaxing_in_the_gas_in_rev-vdW-DF2": -6.7, "the_D4_term_of_r²SCAN-D4": 63.8, "the_D4_term_of_PBE0-D4": 102.1}, "in_rev-vdW-DF2": {"mean_bonds_Å": {"measured": {"Fe–Cl": 2.272, "Fe–N": 2.179}, "relaxed_crystal": {"Fe–Cl": 2.244, "Fe–N": 2.183}, "gas": {"Fe–Cl": 2.203, "Fe–N": 2.233}}, "crystal": {"density_g_per_cm3": 1.335, "short_contacts_between_molecules_Å": {"Cl···H": 2.76, "H···H": 2.24, "Cl···C": 3.48, "Fe···C": 4.28}, "space_group": "C2/c", "hall_symbol": "-C 2yc", "cell_Å_and_degrees": [14.758, 7.052, 15.656, 90.0, 92.931, 90.0], "fractional_sites": "Fe 0.0000 0.5513 0.2500; Cl 0.8982 0.3711 0.1760; N 0.9219 0.7808 0.3041; C 0.9891 0.7379 0.4530; C 0.8497 0.5607 0.4057; C 0.8416 0.9113 0.4316; C 0.8377 0.8013 0.2486; C 0.9779 0.9544 0.2928; C 0.9002 0.7499 0.3980; H 0.5236 0.3755 0.4598; H 0.5361 0.1342 0.4268; H 0.9733 0.6918 0.5178; H 0.7814 0.5645 0.3741; H 0.8418 0.5303 0.4739; H 0.8882 0.4433 0.3782; H 0.7729 0.9133 0.4008; H 0.8731 0.0513 0.4234; H 0.8345 0.8894 0.5007; H 0.8009 0.9319 0.2643; H 0.7932 0.6788 0.2556; H 0.8549 0.8079 0.1812; H 0.9360 0.0838 0.2959; H 0.5302 0.4632 0.3449"}, "gas": {"Fe(C12H28N2)Cl2": {"search": "The learned potential OrbMol-v2 relaxed 24 shaken starts, with any groups turned, and no other isomer tried. DFT relaxed the shape that it has in the crystal's start, and the potential's lowest. They ended within 0.3 kJ/mol.", "ligand_atoms_at_bonding_distance": "Fe has 2 Cl and 2 N", "dipole_D_in_r²SCAN": 8.25, "structure_Å": "Fe -0.541 -0.591 -0.097; Cl -2.327 -0.674 1.190; Cl -0.234 -2.124 -1.649; N 1.174 -0.089 1.241; N -0.006 1.364 -1.032; C 1.227 -2.462 2.000; C 3.114 -0.934 2.651; C 2.852 -1.702 0.285; C -0.806 3.456 -2.237; C -1.914 2.727 -0.116; C -2.220 1.378 -2.177; C 0.552 0.449 2.478; C 0.784 1.010 -2.238; C 1.882 1.026 0.563; C 0.907 2.021 -0.063; C 2.094 -1.278 1.552; C -1.217 2.236 -1.394; H 0.533 -2.765 1.201; H 0.644 -2.247 2.905; H 1.883 -3.316 2.227; H 3.820 -1.771 2.755; H 2.639 -0.781 3.631; H 3.705 -0.039 2.401; H 3.675 -1.017 0.030; H 2.172 -1.805 -0.574; H 3.305 -2.688 0.466; H -1.682 4.106 -2.372; H -0.449 3.173 -3.238; H -0.027 4.057 -1.742; H -2.085 1.901 0.590; H -2.899 3.132 -0.393; H -1.366 3.539 0.383; H -3.087 2.001 -2.443; H -2.575 0.534 -1.568; H -1.803 0.980 -3.113; H 1.302 0.951 3.115; H 0.059 -0.351 3.037; H -0.230 1.172 2.218; H 0.139 0.567 -3.002; H 1.531 0.249 -1.985; H 1.303 1.896 -2.648; H 2.528 1.580 1.273; H 2.534 0.611 -0.212; H 1.500 2.820 -0.551; H 0.309 2.495 0.722"}}}, "run_times": ["r²SCAN single point on a molecule, to choose its spin, in VASP, 3 runs (45 atoms): 66 to 620 s each on 16 vCPUs (AMD EPYC, Intel Xeon).", "rev-vdW-DF2 relaxation of a crystal and its cell in VASP (90 atoms): 1,696 s on 16 vCPUs (AMD EPYC).", "single points on a crystal, up to r²SCAN+rVV10, in VASP (90 atoms): 699 s on 16 vCPUs (Intel Xeon).", "single points on a crystal, up to PBE0, in VASP (90 atoms): 5,864 s on 16 vCPUs (AMD EPYC).", "rev-vdW-DF2 single point on a molecule in its crystal's shape, in VASP (45 atoms): 2,616 s on 16 vCPUs (AMD EPYC).", "a search of a molecule's shapes, with the learned potential OrbMol-v2 (45 atoms): 117 s on 8 vCPUs (AMD EPYC).", "rev-vdW-DF2 relaxation of a molecule in VASP, 2 runs (45 atoms): 569 to 998 s each on 16 vCPUs (AMD EPYC, Intel Xeon).", "single points on a molecule, up to r²SCAN+rVV10, in VASP (45 atoms): 2,636 s on 16 vCPUs (Intel Xeon).", "single points on a molecule, up to PBE0, in VASP (45 atoms): 3,258 s on 16 vCPUs (AMD EPYC)."]}